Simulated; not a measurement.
{"series": "HCl splitting across the bonds of amorphous HfAl₂O₅", "what_changes": "the bond", "about": "These values are gathered from the members' own records, and the series may have further members that aren't given here. A pair of members is compared in the methods that have both. The methods disagree on it if two put it in opposite orders, each by more than any stated margin, and it's otherwise too close to tell if one is within that margin. Signs are counted likewise. A percentage is null where the mean size is within the margin. Agreement between methods doesn't show that they're right.", "quantities": [{"quantity": "the lowest energy of reaction, in eV", "methods_and_checks": ["Plane-wave PAW DFT in VASP 6.6.1, at Γ, in periodic amorphous cells with no surface, which a learned potential quenched or annealed and DFT relaxed. The learned potential PET-MAD searched the bonds, and r²SCAN+rVV10 repeated a few. The other methods are single points at its structures. A molecule H–Y splits across a bond M–X, to give M–Y and X–H. It reacts, with no second one to help it, and energies have no zero-point term. A top is a path's highest saddle, and its barrier counts from the lowest minimum found before it, inside the film. A lowest value is among the few bonds that DFT repeated, and a typical one is a mean over about three near the potential's median. Energies over the free gas include the strain of making room in a cell of fixed volume, which a surface would spare, and which can outweigh the bonds' own energies in a dense film or for a large molecule. At a metal, Y usually ends among several cations, of which M is only one and needn't be the nearest, so a film's different bonds can give much the same products. In a silicate X may have no second Si, so that the reaction there cuts no bridge between two Si. These reactions missed our thin check against measurements: the lowest energies of reaction were about 1.1 eV (530%) too low, the measured ones lay between our lowest and typical ones, and one of three orders was wrong. In small molecules all four functionals put such tops about 0.2 eV (15%) under CCSD(T)'s, so their agreement doesn't bound the error. A typical value is also unsure by about 0.2 eV (11 to 27%), from the choice of bonds. In films with a metal, a harder search moved values by up to 0.4 eV (about half their size), and a large molecule's typical ones by far more."], "members": [{"member": "Al–O", "note": "With the gas taken from the path's start, the film relaxes to a form 0.36 eV over its first, so energies over the bare film may be too high by as much.", "r²SCAN+rVV10": -0.41, "r²SCAN": -0.05, "rev-vdW-DF2": 0.02, "PBE0-D3(BJ)": -0.59}, {"member": "Hf–O", "r²SCAN+rVV10": -0.77, "r²SCAN": -0.36, "rev-vdW-DF2": -0.58, "PBE0-D3(BJ)": -0.79}], "agreement": {"margin": 0.1, "all methods": {"on_each_member's_sign": {"agree": 1, "disagree": 0, "too_close_to_tell": 1}, "on_each_pair's_order": {"agree": 1, "disagree": 0}}, "r²SCAN against r²SCAN+rVV10": {"on_each_member's_sign": {"agree": 1, "disagree": 0, "too_close_to_tell": 1}, "on_each_pair's_order": {"agree": 1, "disagree": 0}, "mean_difference": 0.385, "mean_absolute_difference_as_percent_of_the_mean_size": 65.3, "mean_absolute_difference_in_changes_between_members_as_percent_of_their_mean_size": 13.9}, "rev-vdW-DF2 against r²SCAN+rVV10": {"on_each_member's_sign": {"agree": 1, "disagree": 0, "too_close_to_tell": 1}, "on_each_pair's_order": {"agree": 1, "disagree": 0}, "mean_difference": 0.31, "mean_absolute_difference_as_percent_of_the_mean_size": 52.5, "mean_absolute_difference_in_changes_between_members_as_percent_of_their_mean_size": 66.7}, "PBE0-D3(BJ) against r²SCAN+rVV10": {"on_each_member's_sign": {"agree": 2, "disagree": 0}, "on_each_pair's_order": {"agree": 1, "disagree": 0}, "mean_difference": -0.1, "mean_absolute_difference_as_percent_of_the_mean_size": 16.9, "mean_absolute_difference_in_changes_between_members_as_percent_of_their_mean_size": 44.4}}}, {"quantity": "a typical energy of reaction, in eV", "methods_and_checks": ["Plane-wave PAW DFT in VASP 6.6.1, at Γ, in periodic amorphous cells with no surface, which a learned potential quenched or annealed and DFT relaxed. The learned potential PET-MAD searched the bonds, and r²SCAN+rVV10 repeated a few. The other methods are single points at its structures. A molecule H–Y splits across a bond M–X, to give M–Y and X–H. It reacts, with no second one to help it, and energies have no zero-point term. A top is a path's highest saddle, and its barrier counts from the lowest minimum found before it, inside the film. A lowest value is among the few bonds that DFT repeated, and a typical one is a mean over about three near the potential's median. Energies over the free gas include the strain of making room in a cell of fixed volume, which a surface would spare, and which can outweigh the bonds' own energies in a dense film or for a large molecule. At a metal, Y usually ends among several cations, of which M is only one and needn't be the nearest, so a film's different bonds can give much the same products. In a silicate X may have no second Si, so that the reaction there cuts no bridge between two Si. These reactions missed our thin check against measurements: the lowest energies of reaction were about 1.1 eV (530%) too low, the measured ones lay between our lowest and typical ones, and one of three orders was wrong. In small molecules all four functionals put such tops about 0.2 eV (15%) under CCSD(T)'s, so their agreement doesn't bound the error. A typical value is also unsure by about 0.2 eV (11 to 27%), from the choice of bonds. In films with a metal, a harder search moved values by up to 0.4 eV (about half their size), and a large molecule's typical ones by far more."], "members": [{"member": "Al–O", "note": "It's over 3 bonds. The potential found a path of this reaction's own at only 9 of 24 random bonds. M and X stay bonded at 2 of them. A doubt at one of them: With the gas taken from the path's start, the film relaxes to a form 0.73 eV over its first, so energies over the bare film may be too high by as much. A doubt at one of them: With the gas taken from the path's start, the film relaxes to a form 0.60 eV over its first, so energies over the bare film may be too high by as much.", "r²SCAN+rVV10": 1.92, "r²SCAN": 2.31, "rev-vdW-DF2": 2.08, "PBE0-D3(BJ)": 1.72}, {"member": "Hf–O", "note": "It's over 3 bonds. The potential found a path of this reaction's own at only 12 of 24 random bonds. M and X stay bonded at 2 of them.", "r²SCAN+rVV10": 1.62, "r²SCAN": 2.0, "rev-vdW-DF2": 1.87, "PBE0-D3(BJ)": 1.45}], "agreement": {"margin": 0.1, "all methods": {"on_each_member's_sign": {"agree": 2, "disagree": 0}, "on_each_pair's_order": {"agree": 1, "disagree": 0}}, "r²SCAN against r²SCAN+rVV10": {"on_each_member's_sign": {"agree": 2, "disagree": 0}, "on_each_pair's_order": {"agree": 1, "disagree": 0}, "mean_difference": 0.385, "mean_absolute_difference_as_percent_of_the_mean_size": 21.8, "mean_absolute_difference_in_changes_between_members_as_percent_of_their_mean_size": 3.3}, "rev-vdW-DF2 against r²SCAN+rVV10": {"on_each_member's_sign": {"agree": 2, "disagree": 0}, "on_each_pair's_order": {"agree": 1, "disagree": 0}, "mean_difference": 0.205, "mean_absolute_difference_as_percent_of_the_mean_size": 11.6, "mean_absolute_difference_in_changes_between_members_as_percent_of_their_mean_size": 30.0}, "PBE0-D3(BJ) against r²SCAN+rVV10": {"on_each_member's_sign": {"agree": 2, "disagree": 0}, "on_each_pair's_order": {"agree": 1, "disagree": 0}, "mean_difference": -0.185, "mean_absolute_difference_as_percent_of_the_mean_size": 10.5, "mean_absolute_difference_in_changes_between_members_as_percent_of_their_mean_size": 10.0}}}]}